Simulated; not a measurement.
{"formula": "Ir2Sn3", "space_group": "C2/c", "property": "Bader charges", "method": {"name": "r²SCAN, with Bader's analysis of the density", "program": "our DFT code", "known_error": "In our tests on over 100 crystals, our DFT code's and VASP's mean charges of an element differed by 0.01 e in the median, and by about 0.3 e at most, in perchlorates, where our DFT code's match a calculation with all the electrons."}, "notes": ["A Bader charge is not an oxidation state: in a salt it's usually smaller, and in an alloy it also counts how the atoms share the space.", "Our own script averages the atoms' charges, and gives any maximum of the density on a bond between two like atoms of a non-metal or metalloid to those atoms.", "Electrons between the atoms, as in an electride, count as an atom's unless the density has a maximum there.", "The values leave out spin–orbit coupling."], "structure": {"cell": {"a": 11.915, "b": 6.108, "c": 7.192, "beta": 123.71}, "sites": [["Ir", "8f", 0.0723, 0.234, 0.4964], ["Sn", "4e", 0, 0.6019, 0.25], ["Sn", "8f", 0.1849, 0.0933, 0.2755]], "relaxed_in": "r²SCAN", "starting_structure": "a calculated one from the Alexandria database"}, "values": {"mean_charges_e": {"Ir": -1.11, "Sn": 0.74}, "mean_basin_volumes_Å3": {"Ir": 23.1, "Sn": 20.9}}, "ground_state": {"method": "r²SCAN", "program": "our DFT code", "energy_above_hull_meV_per_atom": 42, "magnetic_order": "none"}, "notes_on_the_results": {"notes": ["The remaining notes are on the crystal's structure and ground state.", "Another structure of this formula, one from Alexandria in space group P6_3/mmc, lies 21 meV per atom below the crystal."]}, "run_times": {"this_property": ["Our DFT code, r²SCAN single point with Bader charges (10 atoms, 384 k-points): 12 s on 16 vCPUs (AMD EPYC)."]}}